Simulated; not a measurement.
{"material": "amorphous La₆₀Al₂₁Hf₁₉ oxide", "nominal_atomic_percent": {"Al": 8.09, "Hf": 7.32, "La": 23.12, "O": 61.46}, "how_its_cells_were_made": "The learned potential PET-MAD-S 1.6 cooled 6 melts of about 98 atoms (starting temperature 3600 to 4400 K) at 80 to 97 K/ps, with its pressure corrected to DFT's, to 45% of their starting temperature, and then to 300 K in a few ps. VASP, in r²SCAN+rVV10 without spin, then relaxed each glass's atoms and volume at 0 K. Springs kept the hot anions from pairing. So fast a quench leaves more disorder than a real glass has, and the composition may really crystallise or unmix.", "cell": "Number 4 of 6. One cell's values scatter about the glass's.", "atoms_in_the_cell": {"Al": 8, "Hf": 7, "La": 24, "O": 62}, "structure": {"method": "A learned potential's quench, last relaxed in r²SCAN+rVV10 by our DFT code.", "cubic_cell_side_angstrom": 11.47, "positions_angstrom": {"Al": [[1.81, 3.45, 1.35], [4.44, 9.45, 5.6], [3.0, 10.68, 10.47], [8.27, 1.86, 7.52], [0.48, 0.8, 8.74], [10.58, 6.52, 10.51], [7.35, 6.38, 10.73], [11.29, 8.24, 3.97]], "Hf": [[6.69, 5.25, 4.99], [10.32, 7.73, 7.2], [8.66, 4.62, 8.21], [2.15, 7.0, 5.49], [8.96, 8.12, 1.18], [0.07, 1.77, 2.78], [2.96, 2.24, 9.58]], "La": [[10.4, 2.64, 10.82], [10.35, 11.18, 5.64], [5.99, 9.68, 11.24], [7.4, 4.13, 1.84], [4.77, 4.26, 7.68], [0.85, 4.68, 8.02], [4.34, 1.31, 1.54], [2.43, 10.3, 3.35], [2.73, 7.37, 9.73], [1.37, 6.78, 1.56], [6.67, 1.87, 10.45], [7.85, 8.85, 4.62], [3.55, 4.34, 3.96], [2.24, 1.63, 5.69], [5.04, 11.44, 8.03], [10.33, 4.35, 4.95], [1.73, 9.7, 7.46], [5.07, 7.35, 2.51], [6.19, 1.32, 4.91], [8.36, 0.48, 2.05], [9.02, 10.03, 9.11], [4.36, 4.87, 11.21], [0.12, 10.11, 0.28], [6.19, 7.65, 7.75]], "O": [[4.72, 6.35, 9.04], [3.61, 8.14, 6.48], [5.94, 9.81, 6.42], [8.61, 2.66, 9.07], [8.78, 3.26, 6.58], [8.14, 11.11, 4.28], [0.79, 2.49, 9.13], [4.26, 0.65, 10.37], [8.93, 6.31, 0.11], [2.01, 2.6, 2.91], [3.55, 2.01, 7.59], [4.9, 3.1, 9.66], [5.54, 3.16, 0.8], [10.74, 0.26, 9.89], [0.69, 0.46, 7.03], [2.09, 0.25, 9.28], [9.03, 0.33, 7.34], [0.7, 3.42, 5.97], [0.07, 3.44, 1.36], [0.9, 6.13, 10.65], [8.31, 5.06, 3.93], [4.11, 1.19, 3.92], [5.4, 3.69, 5.39], [2.78, 10.81, 0.83], [9.72, 8.13, 2.96], [8.36, 8.36, 7.17], [3.4, 10.85, 6.11], [6.24, 6.04, 0.59], [10.89, 7.84, 0.39], [3.43, 7.36, 0.54], [8.44, 2.4, 0.53], [1.0, 7.19, 7.32], [6.32, 0.19, 0.89], [2.9, 5.21, 6.12], [5.58, 5.18, 3.21], [0.77, 8.93, 2.51], [3.07, 6.68, 3.7], [7.1, 8.57, 1.97], [10.81, 0.64, 1.39], [2.64, 2.59, 0.11], [7.01, 5.43, 7.02], [10.92, 9.67, 7.62], [10.0, 2.21, 3.8], [0.76, 0.39, 4.1], [10.17, 8.74, 5.29], [2.76, 4.85, 1.63], [10.1, 7.62, 9.2], [6.9, 11.0, 9.55], [4.19, 9.58, 9.56], [4.5, 9.36, 3.86], [2.77, 4.33, 9.18], [6.52, 1.69, 7.4], [1.65, 9.4, 10.14], [7.3, 5.07, 9.61], [6.95, 2.13, 3.04], [7.19, 8.02, 10.08], [6.22, 7.17, 5.0], [1.32, 8.94, 5.05], [10.24, 4.85, 9.58], [9.05, 9.92, 0.31], [0.37, 6.53, 4.3], [10.01, 5.68, 6.97]]}}, "density": {"method": "The volume that VASP's r²SCAN+rVV10 gave after the learned potential's quench.", "known_error": "It was 4% from the measured density (root mean square) in 45 oxide glasses and dense films.", "g_per_cm3": 6.37}, "thermal_conductivity": {"method": "Calculated by the harmonic theory of Allen and Feldman, in r²SCAN+rVV10 without spin, by our plane-wave PAW DFT code. That relaxed the cell's atoms again at its volume, to 0.003 eV/Å, and found its force constants by perturbation theory, at 500 eV and Γ. They were interpolated to 4×4×4 wavevectors, with the long-ranged forces of the Born charges. A mode's diffusivity sums its couplings to the others by the heat flux, and we gave that sum's delta function a Gaussian's standard deviation of 0.94 meV, which is four spacings of the lower half of the modes. The modes have Bose–Einstein statistics, and the structure is frozen at every temperature. Anharmonicity, the long free paths of sound waves, any electrons' heat and a film's interfaces are left out.", "known_error": "It usually reads low, and it failed its check on films. For about 55 bulk oxide glasses at room temperature, it gave a median 0.8 of the measured value, and 0.65 to 1.1 for eight in ten. About a quarter of those were measured as diffusivities, which we multiplied by our own heat capacities. For 19 oxide and nitride films the median was 0.8 too, but that range was 0.5 to 1.6, and it predicted the changes between one laboratory's films no better than assuming none. In–Zn and In–Ga–Zn oxides read 0.45 to 0.75, and no oxide of Hf or Zr could be checked. Other temperatures are nearly unchecked, and the cold values can be much lower still, as Si₃N₄'s was at 100 K.", "at_300_k_w_per_m_k": 0.732, "along_x_y_and_z_at_300_k_w_per_m_k": [0.758, 0.708, 0.731], "by_temperature_w_per_m_k": {"100 K": 0.391, "150 K": 0.529, "200 K": 0.624, "250 K": 0.689, "300 K": 0.732, "400 K": 0.785, "500 K": 0.813, "600 K": 0.829}}, "dielectric_response": {"method": "Perturbation theory in r²SCAN+rVV10 by our DFT code, on a shifted 2×2×2 mesh, with the ions' part from the harmonic modes at Γ. One soft mode can dominate that part in a cell.", "known_error": "These weren't themselves checked against measurements. In 356 oxide cells both constants were a median 2% above those of a method in VASP, whose static constant erred by about 25% against measured oxides. That one was 1.6 to 1.8 times too high for five of nine films with much La or Zr, and only 0.4 to 0.6 of the four highest measured constants, those of Nb₂O₅, SrTa₂O₆, LaLuO₃ and a bismuth borate.", "electronic_dielectric_constant": 4.04, "static_dielectric_constant": 21.3, "mean_born_charges_e": {"Al": 2.72, "Hf": 4.51, "La": 4.08, "O": -2.44}}, "run_times": ["r²SCAN+rVV10 relaxation, perturbation theory with a field and Allen–Feldman sums in our DFT code (101 atoms): 673 s on 16 vCPUs (AMD EPYC)."]}